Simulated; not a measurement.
{"formula": "C7H12Cl3CuNO", "space_group": "P-1", "property": "relaxed structure and formation energy", "method": {"name": "r²SCAN+rVV10", "program": "dft", "known_error": "On molecular and organic crystals with hydrogen in our tests, none with a Hubbard U, it put 14 formation energies 0.1 eV per atom below their measured enthalpies, and made volumes 5% too small, on average. Its competing phases and elements may have used any of our builds. Put on one zero, their energies agreed within 0.13 meV per atom in nine of ten, but about one magnetic run in fifty ended in another state."}, "notes": ["The hull is built from a list of measured and predicted phases of these elements, in the same method. Most of those were relaxed by a learned potential and then loosely by DFT, which in a few left the potential's cell as it was.", "In our tests the cohesive energies of 22 transition metals missed by 0.4 eV per atom on average, and a compound carries its elements' errors in proportion.", "The formation energy leaves out zero-point energy, which matters with so much hydrogen, and in our tests those of compounds rich in N–H bonds lay 0.06 to 0.19 eV per atom below their measured enthalpies.", "The cohesive energy is relative to free atoms, and not to free molecules.", "An organic compound can lie far above the hull and still keep, since its bonds change only over high barriers.", "The groups are judged by their atoms' distances, and leave out bonds to metals.", "A label such as H1 counts that element's sites, in the structure's order.", "The formation energy is relative to N₂ molecules, H₂ molecules, fcc Cu, graphite, O₂ molecules and Cl₂ molecules.", "Our list of phases has no other structure of this formula, so none was compared.", "r²SCAN binds monovalent Cu in oxides too weakly against divalent Cu and the metal, by about 0.1 eV for each Cu atom in our test against measurement. So it makes Cu₂O unstable against CuO and Cu, though the real one is stable. r²SCAN binds monovalent Cu in halides too weakly against divalent Cu and the metal, by 0.3 to 0.5 eV for each Cu atom in our tests against measurement. So it makes the real CuCl, CuBr and CuI unstable, and halides with less Cu too stable.", "Its gap is called direct or indirect in the zone of the magnetic cell, which is twice as large as the crystal's primitive cell and folds its bands.", "Without a U, the gap in r²SCAN+rVV10 of a compound with moments on an open d shell can be several times too narrow.", "r²SCAN+rVV10 can choose the wrong magnetic order, or give one to a crystal that really has none."], "structure": {"cell": {"a": 8.521, "b": 8.73, "c": 8.755, "alpha": 60.28, "beta": 87.5, "gamma": 74.07}, "sites": [["N", "2i", 0.2244, 0.4269, 0.388], ["H", "2i", 0.0019, 0.9373, 0.1481], ["H", "2i", 0.0591, 0.7262, 0.6561], ["H", "2i", 0.0893, 0.9633, 0.7238], ["H", "2i", 0.0979, 0.8591, 0.3593], ["H", "2i", 0.0992, 0.328, 0.2054], ["H", "2i", 0.13, 0.1041, 0.392], ["H", "2i", 0.1633, 0.2335, 0.8728], ["H", "2i", 0.2454, 0.4765, 0.2571], ["H", "2i", 0.3218, 0.4618, 0.7307], ["H", "2i", 0.3568, 0.5833, 0.4062], ["H", "2i", 0.433, 0.0111, 0.1571], ["H", "2i", 0.4369, 0.0043, 0.3403], ["Cu", "2i", 0.4237, 0.7546, 0.873], ["C", "2i", 0.0204, 0.0923, 0.7182], ["C", "2i", 0.0734, 0.2512, 0.3416], ["C", "2i", 0.1141, 0.2304, 0.6368], ["C", "2i", 0.1382, 0.3038, 0.4576], ["C", "2i", 0.1807, 0.289, 0.7337], ["C", "2i", 0.27, 0.4158, 0.656], ["C", "2i", 0.2909, 0.4836, 0.4801], ["O", "2i", 0.4305, 0.0859, 0.212], ["Cl", "2i", 0.2891, 0.5382, 0.9879], ["Cl", "2i", 0.359, 0.8338, 0.083], ["Cl", "2i", 0.3871, 0.802, 0.5945]], "relaxed_in": "r²SCAN+rVV10", "before_relaxation": {"source": "a measured one from the Crystallography Open Database", "space_group": "P-1", "cell": {"a": 8.757, "b": 8.78, "c": 8.781, "alpha": 60.21, "beta": 87.71, "gamma": 74.1}, "sites": [["N", "2i", 0.2275, 0.4241, 0.3875], ["H", "2i", 0.0023, 0.9226, 0.1723], ["H", "2i", 0.037, 0.7146, 0.669], ["H", "2i", 0.0792, 0.9841, 0.7205], ["H", "2i", 0.0802, 0.8544, 0.3614], ["H", "2i", 0.1071, 0.3209, 0.2198], ["H", "2i", 0.1212, 0.1252, 0.3815], ["H", "2i", 0.1609, 0.2454, 0.8477], ["H", "2i", 0.2435, 0.4673, 0.2784], ["H", "2i", 0.3073, 0.454, 0.7214], ["H", "2i", 0.3516, 0.5616, 0.4288], ["H", "2i", 0.438, 0.026, 0.16], ["H", "2i", 0.447, 0.009, 0.322], ["Cu", "2i", 0.4215, 0.755, 0.8732], ["C", "2i", 0.019, 0.0979, 0.7119], ["C", "2i", 0.0773, 0.2546, 0.3362], ["C", "2i", 0.1137, 0.234, 0.6318], ["C", "2i", 0.1404, 0.3048, 0.4542], ["C", "2i", 0.1777, 0.2913, 0.7295], ["C", "2i", 0.2661, 0.4155, 0.6549], ["C", "2i", 0.2912, 0.4801, 0.4814], ["O", "2i", 0.4429, 0.078, 0.2148], ["Cl", "2i", 0.295, 0.5339, 0.9894], ["Cl", "2i", 0.3608, 0.8296, 0.0855], ["Cl", "2i", 0.3846, 0.8028, 0.5956]]}}, "values": {"formation_energy_eV_per_atom": -0.378, "energy_above_hull_meV_per_atom": 101, "cohesive_energy_eV_per_atom": 4.29, "band_gap_eV": 1.51, "gap_is_direct": false, "least_direct_gap_eV": 1.56, "density_g_per_cm3": 1.82, "volume_Å3_per_atom": 10.81, "magnetic_order": "antiferromagnetic", "kind_of_order_is_decided_in_this_method": true, "net_moment_μB_per_formula_unit": 0.0, "covalent_groups_of_non_metals_per_formula_unit": {"C7H10N": 1, "H2O": 1}, "dimensions_of_bonding": 0, "is_polar": false, "nearest_neighbours_Å": {"H–O": 0.98, "N–H": 1.03, "H–C": 1.08, "N–C": 1.34, "C–C": 1.37, "Cu–O": 1.97, "H–Cl": 2.16}, "neighbours": {"N": "1 H at 1.03 Å and 2 C at 1.34 and 1.35 Å (C–N–C 124°)", "H1, H2, H3, H4, H5, H6, H7, H9 and H10": "1 C at 1.08 to 1.09 Å", "H8": "1 N at 1.03 Å, facing 1 Cl at 2.18 Å (N–H···Cl 171°)", "H11 and H12": "1 O at 0.98 Å, facing 1 Cl at 2.16 to 2.19 Å (O–H···Cl 159 to 161°)", "Cu": "1 O at 1.97 Å and 4 Cl (2 at 2.26, 1 at 2.28 and 1 at 2.78 Å)", "C1 and C2": "3 H at 1.09 Å and 1 C at 1.48 to 1.49 Å", "C3": "3 C (1 at 1.39, 1 at 1.40 and 1 at 1.49 Å)", "C4": "1 N at 1.35 Å and 2 C at 1.40 and 1.48 Å", "C5 and C6": "1 H at 1.08 to 1.09 Å and 2 C at 1.37 to 1.39 Å (C–C–C 119 to 121°)", "C7": "1 H at 1.08 Å, 1 N at 1.34 Å and 1 C at 1.37 Å (N–C–C 119°)", "O": "2 H at 0.98 Å (107° apart) and 1 Cu at 1.97 Å", "Cl1": "1 H at 2.18 Å (bonded to another atom) and 2 Cu at 2.26 and 2.78 Å (Cu–Cl–Cu 94°)", "Cl2 and Cl3": "1 H at 2.16 to 2.19 Å (bonded to another atom) and 1 Cu at 2.26 to 2.28 Å"}, "shortest_distances_of_other_pairs_Å": {"Cu–Cu": 3.7}, "lowest_mixture_of_other_formulas": [{"formula": "CH4", "space_group": "I-43m", "share_of_atoms": 0.267, "formation_energy_eV_per_atom": -0.258, "structure_is_from": "the Materials Project"}, {"formula": "NH4Cl", "space_group": "P-43m", "share_of_atoms": 0.24, "formation_energy_eV_per_atom": -0.706, "structure_is_from": "the Materials Project"}, {"formula": "C", "share_of_atoms": 0.227}, {"formula": "(H3O)Cl", "space_group": "R3m", "share_of_atoms": 0.1, "formation_energy_eV_per_atom": -0.969, "structure_is_from": "the Materials Project"}, {"formula": "Cu3Cl4", "space_group": "I-42m", "share_of_atoms": 0.093, "formation_energy_eV_per_atom": -0.725, "structure_is_from": "OQMD"}, {"formula": "(H3O)Cl·2H2O", "space_group": "Cc", "share_of_atoms": 0.073, "formation_energy_eV_per_atom": -1.036, "structure_is_from": "the Materials Project"}], "energy_above_that_mixture_meV_per_atom": 101}, "measured": ["Measured at 100 K: a = 8.757 Å, b = 8.780 Å, c = 8.781 Å, α = 60.21°, β = 87.71° and γ = 74.10° (Nalla and Bond, Acta Crystallographica C, 2011; COD 2018095). The relaxed volume is 3.4% smaller. In the measured cell, the relaxed fractional coordinates put every atom but H within 0.11 Å of its measured place, and every H within 0.25 Å. A measured place of H is often rough, above all where it was found with X-rays, which hardly see H and put it too near the atom that it is bonded to."], "notes_on_the_results": {"notes": ["DFT reaches this structure both by itself and after a learned potential has taken the relaxation's first steps. No distortion of lower symmetry was looked for, except any that an order of spins or orbitals brings, so the crystal may be unstable against one.", "Through its 1 O and 4 Cl, Cu shares an edge with 1 Cu. That count leaves out N and C.", "The strongest bonds, judged by their lengths, form separate C₇H₁₀N and Cu₂O₂H₄Cl₆ groups, and the shortest contact between those is H–Cl at 2.16 Å. That joins two of one kind of part, and not parts of different kinds. Between atoms other than H it is O–Cl at 3.11 Å."]}, "run_times": {"relaxation_and_ground_state": ["The learned potential PET-MAD, first guess at the structure, which DFT may not use (50 atoms): 33 s on 4 vCPUs (AMD EPYC).", "r²SCAN+rVV10 single point, 25 runs: from 8 s (50 atoms, 18 k-points, light settings) to 33 s (100 atoms, 12 k-points, spin-polarised, light settings) on 16 vCPUs, summing to 6.6 min.", "r²SCAN+rVV10 relaxation, 5 runs (spin-polarised): from 36 s (50 atoms, 18 k-points, 11 steps) to 99 s (100 atoms, 48 k-points, 3 steps) on 16 vCPUs (AMD EPYC), summing to 4.9 min.", "r²SCAN+rVV10 single point with band energies, 3 runs (100 atoms, 48 k-points, spin-polarised): from 82 s (bands at 15 k-points) to 2.4 min (bands at 76 k-points) on 16 vCPUs (AMD EPYC), summing to 5.2 min.", "Together these used 4.5 vCPU-hours."]}}